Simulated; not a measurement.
{"subject": "a clean grain boundary", "material": "Ta (bcc)", "boundary": "Σ3 (111)[1-10] symmetric tilt boundary", "method": "Plane-wave PAW DFT in our DFT code, at 0 K, without vibrations or spin–orbit coupling. The cell is a periodic bicrystal of 118 atoms, with two equivalent boundaries about 14 Å apart. r²SCAN relaxed its atoms (to 0.01 eV/Å, from a shaken start in place of the program's test for saddles) and its third vector, with the other two held at r²SCAN's bulk lattice. The boundary's energy is the bicrystal's excess over the perfect crystal, on the same k-points in the plane. The work of separation is the energy to part one boundary into two faces in the same repeat, so it has no plastic work and no larger reconstruction. The faces are as the cut leaves them, and may keep part of the boundary. r²SCAN relaxed the faces on a coarser mesh, and their energy is on the bicrystal's. The values in PBEsol and RPBE are single points on r²SCAN's structures, scaled evenly to each method's own bulk volume. The bicrystal's mesh has 50 k-points, a Gaussian smearing of 0.15 eV is extrapolated to none, and the smooth cutoff's middle is 450 eV in r²SCAN, 450 eV in PBEsol and 450 eV in RPBE. The search for lower electronic states was on for these energies.", "search": "Potentials only proposed the structures. 24,973 trials, many with annealing, varied the grains' slide and the boundary's number of atoms, in repeats of up to 5 coincidence cells. Most ran on the learned potential NEP89, and the learned potential PET-MAD ranked the best. The first two searches, which were independent, did not end on the same energy. r²SCAN relaxed 9 candidates, and this is the lowest that ended soundly, or the simplest within 0.003 J/m² plus 0.7% of it. The cut is the weakest that the potential found among 87 flat and wavy ones, with the two weakest compared in r²SCAN.", "lab_check": "This sort missed its lab check, of clean boundaries in metals. The median of three of our higher-energy boundaries stood for a polycrystal. The energies were measured hot, and ours are at 0 K. Works of separation are unchecked.", "our_tests": "These are of samples from all our crystals. Of 62 boundaries searched again, about three times as long and from other seeds, 4 fell by 3 to 5% in energy and no other by over 1%. In 30, grains 1.7 times as thick changed the energy by 1.3% on average (at most 6.5%), and the excess volume by 0.03 Å (10% of its mean). Relaxing 13 again, with no symmetry and the program's own tolerances and test for saddles, left 12 within 0.5%, while one grain of the other transformed. On six, VASP's r²SCAN was within 3% of our DFT code's in the work of separation, and in the energy within 4%, or 0.003 J/m² for a twin of 0.02.", "doubts": ["Some of these results are doubtful; see the notes after them."], "geometry": {"relation": "The upper grain is the lower one turned by 180° about the boundary's normal.", "disorientation_deg": 60.0, "lower_grain's_directions": {"x": "[1-10]", "y": "[11-2]"}, "r²SCAN_lattice_constants_A": [3.305, 3.305, 3.305], "in_series": ["symmetric tilt about [1-10], at 109.5° (the tilt angle, which is 0° on (001))", "symmetric tilt about [11-2], at 180.0° (the tilt angle, which is 0° on (1-10))", "twist on (111), at 60.0° (the twist angle)", "the misorientation of the (111) twin, on other planes through [1-10], at 0.0° (the plane's inclination to (111))"]}, "boundary_energy_J_m2": {"r²SCAN": 1.348, "PBEsol": 1.406, "RPBE": 1.24}, "work_of_separation_J_m2": {"r²SCAN": 4.56, "PBEsol": 4.61, "RPBE": 3.91}, "agreement": "The methods agree on the sign of the boundary's energy, and span 12% of r²SCAN's value. The methods agree on the sign of the work of separation, and span 15% of r²SCAN's value.", "r²SCAN_form": {"about": "A bond joins atoms within 3.99 Å. An atom is disturbed if its nearest shells, of twelve or more atoms, lie, as a root mean square, over a tenth of the shortest bond from their places in either grain. A hole's radius is the distance from its middle to the nearest nucleus. Counts are for one boundary.", "excess_volume_A3_per_A2": 0.2, "repeat_in_coincidence_cells": 4, "repeat's_area_A2": 75.7, "the_boundary's_plane_is": "a mirror", "disturbed_atoms_per_nm2": 33.0, "net_bonds_missing_per_nm2": 1.3, "bonds_cut_in_separation_per_nm2": 63.4, "shortest_distances_A": {"bicrystal": {"Ta–Ta": 2.6}, "bulk": {"Ta–Ta": 2.86}}, "roomiest_hole's_radius_A": {"bicrystal": 2.12, "bulk": 1.85}}, "r²SCAN_sites": {"about": "The 12 most disturbed of the boundary's unlike sites, and then the bulk's.", "columns": ["element", "height_over_the_boundary_A", "in_each_repeat", "bonds", "shortest_bond_A", "mean_bond_A", "voronoi_volume_A3"], "rows": [["Ta", 0.0, 3, 14, 2.7, 3.11, 18.1], ["Ta", 0.0, 1, 11, 2.6, 2.89, 17.3], ["Ta", 0.0, 3, 17, 2.88, 3.31, 21.4], ["Ta", 2.67, 2, 16, 2.83, 3.2, 19.6], ["Ta", 1.48, 6, 13, 2.83, 3.0, 18.3], ["Ta", 2.46, 6, 13, 2.7, 3.04, 17.9], ["Ta", 1.42, 2, 14, 2.77, 3.18, 18.5], ["Ta", 2.6, 2, 14, 2.6, 3.1, 16.9], ["Ta", 4.3, 6, 14, 2.83, 3.06, 18.4], ["Ta", 5.24, 6, 14, 2.79, 3.07, 18.0], ["Ta", 6.06, 2, 14, 2.85, 3.09, 18.9], ["Ta", 3.31, 6, 14, 2.76, 3.07, 18.4], ["Ta", "bulk", null, 14, 2.86, 3.05, 18.0]]}, "r²SCAN_other_forms": [{"repeat_in_coincidence_cells": 5, "boundary_energy_J_m2": 1.399, "excess_volume_A3_per_A2": 0.18}, {"repeat_in_coincidence_cells": 5, "boundary_energy_J_m2": 1.408, "excess_volume_A3_per_A2": 0.2}], "r²SCAN_structure": {"about": "The relaxed bicrystal, in Cartesian Å. One boundary lies at z = 14.28, and the other at about 0.", "cell": [[9.347, 0.0, 0.0], [4.674, 8.095, 0.0], [0.0, 0.0, 28.55]], "atoms": ["Ta 4.67 2.70 0.00", "Ta 2.17 1.25 0.00", "Ta 10.82 6.25 0.00", "Ta 4.67 5.59 0.00", "Ta 7.18 1.25 0.00", "Ta 7.87 6.25 0.00", "Ta 9.35 3.69 0.00", "Ta 0.00 0.00 1.42", "Ta 2.42 4.00 1.48", "Ta 4.67 0.10 1.48", "Ta 6.92 4.00 1.48", "Ta 6.90 6.81 2.46", "Ta 11.79 6.81 2.46", "Ta 9.35 2.57 2.46", "Ta 4.67 2.70 2.60", "Ta 9.35 5.40 2.67", "Ta 4.67 5.36 3.31", "Ta 6.98 1.37 3.31", "Ta 2.37 1.37 3.31", "Ta 0.00 0.00 4.27", "Ta 9.35 8.06 4.30", "Ta 11.65 4.07 4.30", "Ta 7.04 4.07 4.30", "Ta 9.35 2.67 5.24", "Ta 11.71 6.76 5.24", "Ta 6.99 6.76 5.24", "Ta 4.67 2.70 5.35", "Ta 9.35 5.40 6.06", "Ta 7.01 1.35 6.19", "Ta 2.34 1.35 6.19", "Ta 4.67 5.40 6.19", "Ta 2.34 4.05 7.14", "Ta 0.00 0.00 7.14", "Ta 7.01 4.05 7.14", "Ta 4.67 0.00 7.14", "Ta 7.01 6.75 8.09", "Ta 11.68 6.75 8.09", "Ta 9.35 2.70 8.09", "Ta 4.67 2.70 8.22", "Ta 9.35 5.40 8.93", "Ta 7.04 1.33 9.03", "Ta 2.31 1.33 9.03", "Ta 4.67 5.43 9.03", "Ta 2.37 4.03 9.97", "Ta 6.98 4.03 9.97", "Ta 4.67 0.04 9.97", "Ta 0.00 0.00 10.01", "Ta 11.65 6.73 10.96", "Ta 9.35 2.74 10.96", "Ta 7.04 6.73 10.96", "Ta 4.67 2.70 11.61", "Ta 9.35 5.40 11.68", "Ta 2.23 1.29 11.82", "Ta 4.67 5.52 11.82", "Ta 7.12 1.29 11.82", "Ta 11.60 4.10 12.80", "Ta 7.10 4.10 12.80", "Ta 9.35 7.99 12.80", "Ta 0.00 0.00 12.85", "Ta 9.35 5.40 14.28", "Ta 11.85 6.84 14.28", "Ta 3.20 1.85 14.28", "Ta 9.35 2.51 14.28", "Ta 6.84 6.84 14.28", "Ta 6.15 1.85 14.28", "Ta 4.67 4.40 14.28", "Ta 0.00 0.00 15.70", "Ta 11.60 4.10 15.75", "Ta 9.35 7.99 15.75", "Ta 7.10 4.10 15.75", "Ta 7.12 1.29 16.73", "Ta 2.23 1.29 16.73", "Ta 4.67 5.52 16.73", "Ta 9.35 5.40 16.87", "Ta 4.67 2.70 16.94", "Ta 9.35 2.74 17.59", "Ta 7.04 6.73 17.59", "Ta 11.65 6.73 17.59", "Ta 0.00 0.00 18.54", "Ta 4.67 0.04 18.58", "Ta 6.98 4.03 18.58", "Ta 2.37 4.03 18.58", "Ta 4.67 5.43 19.52", "Ta 2.31 1.33 19.52", "Ta 7.04 1.33 19.52", "Ta 9.35 5.40 19.62", "Ta 4.67 2.70 20.33", "Ta 7.01 6.75 20.46", "Ta 11.68 6.75 20.46", "Ta 9.35 2.70 20.46", "Ta 2.34 4.05 21.41", "Ta 0.00 0.00 21.41", "Ta 7.01 4.05 21.41", "Ta 4.67 0.00 21.41", "Ta 7.01 1.35 22.36", "Ta 2.34 1.35 22.36", "Ta 4.67 5.40 22.36", "Ta 9.35 5.40 22.49", "Ta 4.67 2.70 23.20", "Ta 6.99 6.76 23.31", "Ta 11.71 6.76 23.31", "Ta 9.35 2.67 23.31", "Ta 11.65 4.07 24.25", "Ta 7.04 4.07 24.25", "Ta 9.35 8.06 24.25", "Ta 0.00 0.00 24.28", "Ta 2.37 1.37 25.24", "Ta 4.67 5.36 25.24", "Ta 6.98 1.37 25.24", "Ta 9.35 5.40 25.88", "Ta 4.67 2.70 25.95", "Ta 11.79 6.81 26.09", "Ta 9.35 2.57 26.09", "Ta 6.90 6.81 26.09", "Ta 2.42 4.00 27.07", "Ta 6.92 4.00 27.07", "Ta 4.67 0.10 27.07", "Ta 0.00 0.00 27.13"]}, "notes_on_the_results": {"doubts": ["Few or none of the search's random starts led straight to this form, so a lower one may well exist.", "The grains are distorted even in their middles (an atom's neighbours lie up to 0.20 Å from their places), so the two boundaries interact. ", "Its other forms may differ from it only in their grains' thickness.", "In r²SCAN the cleaved cell is spin-polarised."]}, "run_times": ["search for the boundary's low forms, on the learned potential NEP89 (in LAMMPS) and the learned potential PET-MAD, 5 runs: 1,217 to 1,494 s each on 16 vCPUs (AMD EPYC).", "r²SCAN relaxation of the bulk, in our DFT code (1 atoms): 16 s on 16 vCPUs (AMD EPYC).", "r²SCAN relaxation of one form of the boundary, with single points of it and of the perfect crystal, in our DFT code, 4 runs (60 to 118 atoms): 259 to 691 s each on 16 vCPUs (AMD EPYC).", "r²SCAN relaxation of one form of the boundary, with single points of it and of the perfect crystal, in our DFT code, 2 runs (138 atoms): 436 to 464 s each on 32 vCPUs (AMD EPYC).", "r²SCAN relaxation of one form of the boundary, with single points of it and of the perfect crystal, in our DFT code, 3 runs (28 to 30 atoms): 159 to 177 s each on 8 vCPUs (AMD EPYC).", "search for the boundary's lowest vacancy and self-interstitial, on the search's potentials (118 atoms): 150 s on 16 vCPUs (AMD EPYC).", "r²SCAN relaxation of the boundary's supercell, in our DFT code, 3 runs (116 to 118 atoms): 61 to 322 s each on 16 vCPUs (AMD EPYC).", "search for the weakest cut, on the learned potential PET-MAD (118 atoms): 65 s on 16 vCPUs (AMD EPYC).", "r²SCAN relaxation and single point of the cleaved cell, in our DFT code, 2 runs (118 atoms): 3,876 to 4,009 s each on 32 vCPUs (AMD EPYC).", "r²SCAN single points of the bicrystal and the perfect crystal, in our DFT code, 3 runs (118 to 138 atoms): 782 to 907 s each on 32 vCPUs (AMD EPYC).", "PBEsol relaxation of the bulk, in our DFT code (1 atoms): 15 s on 16 vCPUs (AMD EPYC).", "PBEsol single points of the bicrystal and the perfect crystal, in our DFT code (118 atoms): 572 s on 16 vCPUs (AMD EPYC).", "PBEsol single point of the cleaved cell, in our DFT code (118 atoms): 578 s on 32 vCPUs (AMD EPYC).", "RPBE relaxation of the bulk, in our DFT code (1 atoms): 19 s on 16 vCPUs (AMD EPYC).", "RPBE single points of the bicrystal and the perfect crystal, in our DFT code (118 atoms): 562 s on 16 vCPUs (AMD EPYC).", "RPBE single point of the cleaved cell, in our DFT code (118 atoms): 669 s on 32 vCPUs (AMD EPYC)."]}